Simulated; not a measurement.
{"formula": "TiMoSn4", "space_group": "I4/mcm", "property": "plasma frequency and Fermi velocity", "method": {"name": "r²SCAN", "program": "The DFT code and BoltzTraP2 26.3.1", "known_error": "In our tests on 28 metals, its plasma frequencies missed the measured ones by 13% in the median and were mostly too high, most of all in the magnets Fe and FeSn, at 1.7 and 2.6 times the measured."}, "notes": ["BoltzTraP2 interpolated the bands from 219 irreducible k-points. The sums over the Fermi surface are at 300 K, without spin–orbit coupling. The plasma frequency is Drude's, unscreened. All electrons are taken to have one mean free path λ, which isn't calculated. Correlations that make electrons heavier are left out.", "The remaining notes are on the crystal's structure and ground state.", "r²SCAN puts grey tin, the reference for Sn, about 0.1 eV per atom too far below white tin, the metal (against the real difference in Mehl et al., arXiv:2010.07168). So a metal's formation energy can be about 0.1 eV too high for each Sn atom, as our fit to measured intermetallics also finds, with a wide scatter. That changes its energy above the hull only where elemental Sn is a competing phase."], "values": {"plasma_frequency_eV": 2.64, "rms_fermi_velocity_1e5_m_per_s": 4.36, "resistivity_times_mean_free_path_1e-16_ohm_m2": 35.7, "lowest_plasma_frequency_eV": 2.46, "highest_plasma_frequency_eV": 2.73, "resistivity_times_mean_free_path_along_best_axis_1e-16_ohm_m2": 34.7, "resistivity_times_mean_free_path_along_worst_axis_1e-16_ohm_m2": 37.9}, "structure": {"cell": {"a": 6.825, "c": 11.161}, "sites": [["Ti", "4c", 0, 0, 0], ["Mo", "4a", 0, 0, 0.25], ["Sn", "16l", 0.1547, 0.6547, 0.1349]], "relaxed_in": "r²SCAN", "starting_structure": "a calculated one from the Alexandria database"}, "ground_state": {"method": "r²SCAN", "program": "dft", "energy_above_hull_meV_per_atom": 27, "magnetic_order": "none"}, "notes_on_the_results": {"notes": ["The plasma frequency is 2.73 eV in the ab plane and 2.46 along c, with a root mean square of 2.64. On their own k-mesh, these sums have 0.30 states per eV and atom at the Fermi level.", "The resistivity times λ is 34.7 × 10⁻¹⁶ Ω m² in the ab plane and 37.9 along c, with a harmonic mean of 35.7."]}, "run_times": {"this_property": ["r²SCAN single point with band energies (12 atoms, 200 k-points, bands at 40 k-points): 22 s on 4 vCPUs (AMD EPYC).", "r²SCAN single point with band energies, 4 runs (12 atoms, 200 k-points): from 9 s (bands at 84 k-points) to 38 s (bands at 320 k-points) on 16 vCPUs (AMD EPYC), summing to 96 s.", "BoltzTraP2, band interpolation and Boltzmann transport, 3 runs (12 atoms, 8 bands): from 3 s (40 irreducible k-points) to 4 s (84 irreducible k-points) on 4 vCPUs (AMD EPYC), summing to 10 s.", "Together these used 28 vCPU-minutes."]}}